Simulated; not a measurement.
{"formula": "VMo5Cr4", "space_group": "P4/mmm", "property": "magnetic moments under pressure", "method": {"name": "r²SCAN, from cells of slightly less and more volume with the shape and atoms relaxed, at 0 K", "program": "dft", "known_error": "In our tests of r²SCAN on three strongly magnetic metals, the net moment's fall with pressure was within 12% of the measured one in two of them, but three times too small in YFe₂, and in 29 crystals whose d ln m/d ln V was 1 or more, another meta-GGA found no magnetic order in half, and typically differed by a factor of two in the rest."}, "notes": ["The remaining notes are on the crystal's structure and ground state.", "r²SCAN puts the magnetic metals Cr, Fe and Co too low in energy beside many of their compounds, so one that has been made can seem unstable, most of all where that element is among its competing phases."], "caution": "The crystal's structure or ground state is in some doubt; see the notes after the results.", "values": {"log_moment_slope_with_log_volume": 10.8, "hydrostatic_bulk_modulus_GPa": 231}, "structure": {"cell": {"a": 3.019, "c": 15.103}, "sites": [["V", "1a", 0, 0, 0], ["Mo", "1d", 0.5, 0.5, 0.5], ["Mo", "2h", 0.5, 0.5, 0.1022], ["Mo", "2h", 0.5, 0.5, 0.3011], ["Cr", "2g", 0, 0, 0.2017], ["Cr", "2g", 0, 0, 0.4005]], "relaxed_in": "r²SCAN", "starting_structure": "a calculated one from the Alexandria database"}, "ground_state": {"method": "r²SCAN", "program": "dft", "energy_above_hull_meV_per_atom": 161, "magnetic_order": "ferrimagnetic", "kind_of_order_is_decided_in_this_method": false}, "notes_on_the_results": {"notes": ["With 2% less and more volume (steps of 0.02 in ln V), and the shape and atoms relaxed, in the same magnetic order, the pressure changes by +4.93 and −4.33 GPa, which is a bulk modulus of 231 GPa. Each 1% of volume changes a by 0.33% and c by 0.34%.", "The integral of the spin density's size, which is 0.55 μB per atom, changes by −20.13% when squeezed and by +22.91% when stretched, so d ln m/d ln V is 10.76. The net moment changes by −0.108 and +0.095 μB per formula unit.", "The remaining notes are on the crystal's structure and ground state.", "The magnetic order is undecided, since the lowest states are too close to rank with confidence. DFT often gives a metal weak moments that the real one lacks, so this one's may not be real."]}, "run_times": {"this_property": ["r²SCAN relaxation in a fixed cell, 6 runs (10 atoms, 676 k-points, spin-polarised): from 20 s (2 steps) to 45 s (3 steps) on 16 vCPUs (Intel Xeon), summing to 3.2 min."]}}